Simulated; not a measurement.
{"formula": "CeN", "space_group": "Fm-3m", "property": "an error bar on a formation energy", "method": {"name": "BEEF-vdW's ensemble, starting from the crystal as relaxed in r²SCAN", "program": "VASP 6.6.1", "settings": {"compare": "elements"}, "run_in": "BEEF-vdW", "as_run": ["Energies in BEEF-vdW, by VASP. Each spread is one standard deviation over its ensemble of functionals, with the structures and densities held.", "The crystal was relaxed again in BEEF-vdW, from its ground state's magnetic order, and its volume grew by 2.2%."], "by_quantity": ["formation energy: BEEF-vdW, with its ensemble's spread"], "in_general": "The crystal, its elements and competing phases are relaxed in BEEF-vdW, a trained functional with an ensemble of variants (Wellendorff et al., 2012). Of our 124 nonmagnetic compounds, 65% had a measured enthalpy within one spread. BEEF-vdW's formation enthalpies were 0.18 eV per atom too shallow for insulators, 0.12 for carbides, nitrides and borides, and about right for intermetallics. The spread misses errors that all variants share, as in NiO. VASP gives the energies, their parts, forces and stresses, and ASE makes the ensemble's members from the parts. Our own scripts step the structures to their minima, take differences between phases, and work out the members' spread and shares."}, "notes": ["Energies in BEEF-vdW, by VASP. Each spread is one standard deviation over its ensemble of functionals, with the structures and densities held.", "It wasn't set against any competing phase.", "All the ensemble's functionals are GGAs, so its spread leaves out what a U or exact exchange would do to d or f electrons with moments. Our 124 test compounds had no moments."], "structure": {"cell": {"a": 5.08}, "sites": [["Ce", "4a", 0, 0, 0], ["N", "4b", 0.5, 0.5, 0.5]], "relaxed_in": "r²SCAN", "starting_structure": "a measured one from the Crystallography Open Database"}, "values": {"formation_energy_in_BEEF-vdW_in_eV_per_atom": -1.439, "spread_of_the_formation_energy_over_BEEF-vdW's_ensemble_in_eV_per_atom": 0.209}, "notes_on_the_results": {"notes": ["The crystal was relaxed again in BEEF-vdW, from its ground state's magnetic order, and its volume grew by 2.2%.", "Formation energy: −1.439 eV per atom, with a spread of 0.209, from fcc Ce (space group Fm-3m) and N₂ molecules."], "on_the_method": {"uncertainty_of_the_calculation": {"formation energy": "0.21 eV per atom"}}}, "run_times": {"this_calculation": ["VASP, BEEF-vdW single point (2 atoms, 5×5×5 k-mesh, spin-polarised, light settings): 21 s on 16 vCPUs (AMD EPYC).", "The learned potential PET-OMat, finite-difference Hessian to precondition DFT's relaxation, 2 runs (2 atoms): 8 to 9 s each on 4 vCPUs (AMD EPYC).", "VASP, BEEF-vdW relaxation, 2 runs (2 atoms, spin-polarised, 3 steps): 72 s (11×11×11 k-mesh) and 3.4 min (15×15×15 k-mesh) on 16 vCPUs (AMD EPYC).", "VASP, BEEF-vdW single point with its error ensemble, 3 runs: from 17 s (1 atom, 16×16×16 k-mesh) to 3.0 min (2 atoms, 1 k-point) on 16 vCPUs, summing to 4.5 min.", "Together these used 2.6 vCPU-hours."]}}